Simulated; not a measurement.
{"material": "K(110) on Mo-ended MoB₂(0001) (rhombohedral MoB₂ structure)", "family": "metal films on borides", "design": {"metal": "K(110)", "substrate": "MoB2(0001):Mo"}, "interface": "K(110) on Mo-ended MoB₂(0001) (rhombohedral MoB₂ structure)", "metal_structure": "bcc", "model": "A clean film on a clean face, at 0 K. It is strained to a common cell with at least six of its atoms to a layer, and never to a smaller one or a multiple of that, even where the two lattices match, so it usually meets the face at many different sites. The work of adhesion is the work to part them, or twice the metal's surface energy if that is less. The contact angle follows from it by the Young–Dupré equation.", "method": "r²SCAN+rVV10 with PAW at 450 eV, in the DFT code. The learned potential PET-MAD searched for the face's reconstruction and the film's placing, and DFT relaxed the lowest that it found, with the ceramic's lower half held and the film's outer layers rigid. There is no dipole correction. Each material's crystal and surface energy, and an insulator's band edges, were calculated once beforehand, and aren't among this design's timed runs.", "check_against_measurements": {"summary": "The work of adhesion was compared with published wetting, mostly read at second hand (Samsonov 1973, Passerone 2006 and 2007, and others). Nearly all is of liquid drops, whose works were divided by 0.78, the median ratio of the liquids' measured tensions to the calculated surface energies. On 18 pairs, changes were 1.21 J/m² off, against 1.36 for predicting none. All 18 were calculated to wet fully, though 13 were measured at over 90°, perhaps on oxidised faces. Each value is then twice the metal's surface energy, whatever the substrate. With one disputed pair, Cu on TiB₂, the method is no better than predicting no change. The height is unchecked. Those pairs are all on TiB₂, ZrB₂ and HfB₂, so the other borides are unchecked, as are films of Sb, Bi and compounds.", "properties": {"work of adhesion": {"bar": "missed, with an error in a change of 1.21 J/m² where at most 0.45 was allowed, and 55% of signs right where 80% were needed", "least_change_taken_as_resolved": "1.3 J/m²"}}}, "warnings": ["This face's ending names its highest atoms, or an ionic crystal's highest cation, which needn't make up its whole outer plane."], "work_of_adhesion_J_per_m2": 0.26, "work_to_part_J_per_m2": 1.06, "work_to_part_before_sides_relax_J_per_m2": 1.07, "work_to_part_by_PET_MAD_J_per_m2": 0.86, "given_back_as_sides_relax_J_per_m2": {"film": 0.01, "ceramic": 0.0}, "contact_angle_degrees": 0, "metal_surface_energy_J_per_m2": 0.13, "ceramic_surface_energy_mean_of_both_faces_J_per_m2": 3.67, "first_layer_above_highest_ceramic_atom_angstrom": 3.16, "first_layer_to_nearest_ceramic_atom": {"K–B": {"least_angstrom": 4.67, "mean_angstrom": 4.82, "film_atoms": 6, "film_atoms_near_the_least": 6, "near_means_within_angstrom": 0.35}, "K–Mo": {"least_angstrom": 3.2, "mean_angstrom": 3.43, "film_atoms": 6, "film_atoms_near_the_least": 4, "near_means_within_angstrom": 0.35}}, "in_the_top_angstrom_of_a_cell_of_the_bare_face": "1 Mo", "area_angstrom2": 117.7, "film_principal_strains": [0.0035, -0.0167], "angle_as_laid_between_film_shortest_in_plane_bond_and_face_shortest_repeat_degrees": 0.0, "k_mesh": [3, 2, 1], "crystals": ["MoB₂ is indexed in R-3m, with a = 3.010 Å, c = 20.848 Å, as DFT relaxed it. It started from the Materials Project's entry mp-2331, which PET-MAD relaxed first."], "structure_relaxed_by_PET_MAD": {"cell_angstrom": [[4.514, 7.819, 0.0], [-9.029, 10.426, 0.0], [0.0, 0.0, 38.007]], "elements": ["B", "B", "B", "B", "B", "B", "B", "B", "B", "B", "B", "B", "B", "B", "B", "B", "B", "B", "B", "B", "B", "B", "B", "B", "B", "B", "B", "B", "B", "B", "Mo", "Mo", "Mo", "Mo", "Mo", "Mo", "Mo", "Mo", "Mo", "Mo", "Mo", "Mo", "Mo", "Mo", "Mo", "B", "B", "B", "B", "B", "B", "B", "B", "B", "B", "B", "B", "B", "B", "B", "B", "B", "B", "B", "B", "B", "B", "B", "B", "B", "B", "B", "B", "B", "B", "Mo", "Mo", "Mo", "Mo", "Mo", "Mo", "Mo", "Mo", "Mo", "Mo", "Mo", "Mo", "Mo", "Mo", "Mo", "B", "B", "B", "B", "B", "B", "B", "B", "B", "B", "B", "B", "B", "B", "B", "B", "B", "B", "B", "B", "B", "B", "B", "B", "B", "B", "B", "B", "B", "B", "Mo", "Mo", "Mo", "Mo", "Mo", "Mo", "Mo", "Mo", "Mo", "Mo", "Mo", "Mo", "Mo", "Mo", "Mo", "B", "B", "B", "B", "B", "B", "B", "B", "B", "B", "B", "B", "B", "B", "B", "B", "B", "B", "B", "B", "B", "B", "B", "B", "B", "B", "B", "B", "B", "B", "Mo", "Mo", "Mo", "Mo", "Mo", "Mo", "Mo", "Mo", "Mo", "Mo", "Mo", "Mo", "Mo", "Mo", "Mo", "K", "K", "K", "K", "K", "K", "K", "K", "K", "K", "K", "K", "K", "K", "K", "K", "K", "K", "K", "K", "K", "K", "K", "K"], "positions_angstrom": [[-7.523, 11.297, 5.5], [0.001, 3.478, 5.5], [-1.504, 6.084, 5.5], [-3.009, 8.691, 5.5], [-4.514, 11.297, 5.5], [-6.018, 13.904, 5.5], [1.506, 6.084, 5.5], [0.001, 8.691, 5.5], [-1.504, 11.297, 5.5], [-3.009, 13.904, 5.5], [-4.514, 16.51, 5.5], [3.01, 8.691, 5.5], [-3.009, 3.478, 5.5], [-4.514, 6.084, 5.5], [-6.018, 8.691, 5.5], [0.001, 0.003, 5.51], [-1.504, 2.61, 5.51], [-3.009, 5.216, 5.51], [-4.514, 7.822, 5.51], [-6.018, 10.429, 5.51], [1.506, 2.61, 5.51], [0.001, 5.216, 5.51], [-1.504, 7.822, 5.51], [-3.009, 10.429, 5.51], [-4.514, 13.035, 5.51], [3.01, 5.216, 5.51], [1.506, 7.822, 5.51], [0.001, 10.429, 5.51], [-1.504, 13.035, 5.51], [-3.009, 15.642, 5.51], [0.0, 1.74, 7.093], [-1.504, 4.346, 7.093], [-3.009, 6.953, 7.093], [-4.514, 9.559, 7.093], [-6.019, 12.166, 7.093], [1.505, 4.346, 7.093], [0.0, 6.953, 7.093], [-1.504, 9.559, 7.093], [-3.009, 12.166, 7.093], [-4.514, 14.772, 7.093], [3.01, 6.953, 7.093], [1.505, 9.559, 7.093], [0.0, 12.166, 7.093], [-6.019, 6.953, 7.093], [-7.524, 9.559, 7.093], [0.0, 0.001, 8.689], [-1.505, 2.608, 8.689], [-3.01, 5.214, 8.689], [-4.514, 7.82, 8.689], [-6.019, 10.427, 8.689], [1.505, 2.608, 8.689], [-0.0, 5.214, 8.689], [-1.505, 7.82, 8.689], [-3.01, 10.427, 8.689], [-4.514, 13.033, 8.689], [3.01, 5.214, 8.689], [1.505, 7.82, 8.689], [0.0, 10.427, 8.689], [-1.505, 13.033, 8.689], [-3.01, 15.64, 8.689], [0.001, 1.739, 9.286], [-1.504, 4.345, 9.286], [-3.008, 6.952, 9.286], [-4.513, 9.558, 9.286], [-6.018, 12.164, 9.286], [1.506, 4.345, 9.286], [0.001, 6.952, 9.286], [-1.504, 9.558, 9.286], [-3.008, 12.164, 9.286], [-4.513, 14.771, 9.286], [3.011, 6.952, 9.286], [1.506, 9.558, 9.286], [0.001, 12.164, 9.286], [-6.018, 6.952, 9.286], [-7.523, 9.558, 9.286], [0.0, 0.0, 10.894], [-1.505, 2.606, 10.894], [-3.01, 5.213, 10.894], [-4.514, 7.819, 10.894], [-6.019, 10.426, 10.894], [1.505, 2.606, 10.894], [0.0, 5.213, 10.894], [-1.505, 7.819, 10.894], [-3.01, 10.426, 10.894], [-4.514, 13.032, 10.894], [3.01, 5.213, 10.894], [1.505, 7.819, 10.894], [0.0, 10.426, 10.894], [-1.505, 13.032, 10.894], [-3.01, 15.638, 10.894], [0.001, 1.737, 12.444], [-1.504, 4.343, 12.444], [-3.009, 6.949, 12.445], [-4.514, 9.556, 12.445], [-6.019, 12.162, 12.446], [1.505, 4.342, 12.446], [-0.001, 6.948, 12.445], [-1.505, 9.555, 12.446], [-3.01, 12.161, 12.445], [-4.515, 14.767, 12.446], [3.01, 6.948, 12.444], [1.504, 9.555, 12.444], [-0.0, 12.161, 12.444], [-6.02, 6.949, 12.444], [-7.523, 9.555, 12.444], [-7.522, 11.294, 12.491], [0.001, 3.475, 12.492], [-1.504, 6.081, 12.493], [-3.009, 8.687, 12.492], [-4.514, 11.293, 12.494], [-6.019, 13.9, 12.493], [1.505, 6.08, 12.492], [-0.001, 8.687, 12.492], [-1.505, 11.292, 12.492], [-3.01, 13.9, 12.492], [-4.514, 16.505, 12.491], [3.01, 8.687, 12.489], [-3.01, 3.474, 12.49], [-4.514, 6.08, 12.49], [-6.019, 8.688, 12.492], [0.003, -0.002, 14.034], [-1.505, 2.608, 14.036], [-3.007, 5.211, 14.038], [-4.514, 7.82, 14.037], [-6.018, 10.425, 14.045], [1.506, 2.606, 14.042], [0.001, 5.213, 14.045], [-1.504, 7.819, 14.045], [-3.009, 10.424, 14.045], [-4.514, 13.03, 14.044], [3.011, 5.211, 14.044], [1.504, 7.816, 14.036], [0.001, 10.424, 14.043], [-1.506, 13.03, 14.036], [-3.009, 15.638, 14.042], [-7.524, 11.294, 15.64], [-0.003, 3.478, 15.641], [-1.506, 6.083, 15.646], [-3.013, 8.689, 15.644], [-4.515, 11.294, 15.648], [-6.023, 13.898, 15.646], [1.504, 6.077, 15.644], [-0.004, 8.686, 15.644], [-1.506, 11.291, 15.642], [-3.013, 13.899, 15.639], [-4.516, 16.505, 15.641], [3.007, 8.687, 15.618], [-3.014, 3.474, 15.641], [-4.517, 6.081, 15.623], [-6.024, 8.689, 15.642], [0.002, -0.004, 16.264], [-1.511, 2.611, 16.268], [-3.007, 5.205, 16.273], [-4.52, 7.822, 16.269], [-6.02, 10.423, 16.29], [1.499, 2.604, 16.28], [-0.001, 5.214, 16.291], [-1.509, 7.82, 16.285], [-3.01, 10.424, 16.286], [-4.517, 13.031, 16.284], [3.011, 5.21, 16.282], [1.5, 7.812, 16.267], [0.003, 10.422, 16.282], [-1.51, 13.027, 16.266], [-3.012, 15.636, 16.279], [-7.542, 11.295, 17.763], [-0.014, 3.462, 17.766], [-1.521, 6.092, 17.776], [-3.032, 8.675, 17.771], [-4.505, 11.3, 17.776], [-6.032, 13.89, 17.773], [1.53, 6.089, 17.771], [0.018, 8.676, 17.774], [-1.488, 11.306, 17.765], [-2.995, 13.899, 17.76], [-4.514, 16.526, 17.769], [3.009, 8.685, 17.717], [-3.012, 3.47, 17.778], [-4.515, 6.079, 17.724], [-6.024, 8.67, 17.772], [2.921, 17.412, 20.92], [0.126, 13.719, 20.85], [4.618, 12.964, 20.941], [2.945, 8.808, 20.794], [-1.592, 18.33, 20.948], [0.101, 22.499, 20.911], [1.436, 19.91, 24.958], [-0.908, 16.031, 25.023], [3.544, 15.029, 25.048], [1.364, 11.09, 24.954], [5.916, 10.348, 24.962], [3.617, 6.437, 24.996], [2.522, 17.502, 28.758], [0.264, 13.592, 28.758], [4.779, 12.723, 28.758], [2.522, 8.814, 28.758], [-1.993, 18.371, 28.758], [0.264, 22.28, 28.758], [1.393, 19.891, 32.507], [-0.864, 15.981, 32.507], [3.65, 15.113, 32.507], [1.393, 11.203, 32.507], [5.907, 10.334, 32.507], [3.65, 6.425, 32.507]]}, "structure_relaxed_by_DFT": {"cell_angstrom": [[4.514, 7.819, 0.0], [-9.029, 10.426, 0.0], [0.0, 0.0, 38.007]], "elements": ["B", "B", "B", "B", "B", "B", "B", "B", "B", "B", "B", "B", "B", "B", "B", "B", "B", "B", "B", "B", "B", "B", "B", "B", "B", "B", "B", "B", "B", "B", "Mo", "Mo", "Mo", "Mo", "Mo", "Mo", "Mo", "Mo", "Mo", "Mo", "Mo", "Mo", "Mo", "Mo", "Mo", "B", "B", "B", "B", "B", "B", "B", "B", "B", "B", "B", "B", "B", "B", "B", "B", "B", "B", "B", "B", "B", "B", "B", "B", "B", "B", "B", "B", "B", "B", "Mo", "Mo", "Mo", "Mo", "Mo", "Mo", "Mo", "Mo", "Mo", "Mo", "Mo", "Mo", "Mo", "Mo", "Mo", "B", "B", "B", "B", "B", "B", "B", "B", "B", "B", "B", "B", "B", "B", "B", "B", "B", "B", "B", "B", "B", "B", "B", "B", "B", "B", "B", "B", "B", "B", "Mo", "Mo", "Mo", "Mo", "Mo", "Mo", "Mo", "Mo", "Mo", "Mo", "Mo", "Mo", "Mo", "Mo", "Mo", "B", "B", "B", "B", "B", "B", "B", "B", "B", "B", "B", "B", "B", "B", "B", "B", "B", "B", "B", "B", "B", "B", "B", "B", "B", "B", "B", "B", "B", "B", "Mo", "Mo", "Mo", "Mo", "Mo", "Mo", "Mo", "Mo", "Mo", "Mo", "Mo", "Mo", "Mo", "Mo", "Mo", "K", "K", "K", "K", "K", "K", "K", "K", "K", "K", "K", "K", "K", "K", "K", "K", "K", "K", "K", "K", "K", "K", "K", "K"], "positions_angstrom": [[-7.523, 11.297, 5.5], [0.001, 3.478, 5.5], [-1.504, 6.084, 5.5], [-3.009, 8.691, 5.5], [-4.514, 11.297, 5.5], [-6.018, 13.904, 5.5], [1.506, 6.084, 5.5], [0.001, 8.691, 5.5], [-1.504, 11.297, 5.5], [-3.009, 13.904, 5.5], [-4.514, 16.51, 5.5], [3.01, 8.691, 5.5], [-3.009, 3.478, 5.5], [-4.514, 6.084, 5.5], [-6.018, 8.691, 5.5], [0.001, 0.003, 5.51], [-1.504, 2.61, 5.51], [-3.009, 5.216, 5.51], [-4.514, 7.822, 5.51], [-6.018, 10.429, 5.51], [1.506, 2.61, 5.51], [0.001, 5.216, 5.51], [-1.504, 7.822, 5.51], [-3.009, 10.429, 5.51], [-4.514, 13.035, 5.51], [3.01, 5.216, 5.51], [1.506, 7.822, 5.51], [0.001, 10.429, 5.51], [-1.504, 13.035, 5.51], [-3.009, 15.642, 5.51], [0.0, 1.74, 7.093], [-1.504, 4.346, 7.093], [-3.009, 6.953, 7.093], [-4.514, 9.559, 7.093], [-6.019, 12.166, 7.093], [1.505, 4.346, 7.093], [0.0, 6.953, 7.093], [-1.504, 9.559, 7.093], [-3.009, 12.166, 7.093], [-4.514, 14.772, 7.093], [3.01, 6.953, 7.093], [1.505, 9.559, 7.093], [0.0, 12.166, 7.093], [-6.019, 6.953, 7.093], [-7.524, 9.559, 7.093], [0.0, 0.001, 8.689], [-1.505, 2.608, 8.689], [-3.01, 5.214, 8.689], [-4.514, 7.82, 8.689], [-6.019, 10.427, 8.689], [1.505, 2.608, 8.689], [0.0, 5.214, 8.689], [-1.505, 7.82, 8.689], [-3.01, 10.427, 8.689], [-4.514, 13.033, 8.689], [3.01, 5.214, 8.689], [1.505, 7.82, 8.689], [0.0, 10.427, 8.689], [-1.505, 13.033, 8.689], [-3.01, 15.64, 8.689], [0.001, 1.739, 9.286], [-1.504, 4.345, 9.286], [-3.008, 6.952, 9.286], [-4.513, 9.558, 9.286], [-6.018, 12.164, 9.286], [1.506, 4.345, 9.286], [0.001, 6.952, 9.286], [-1.504, 9.558, 9.286], [-3.008, 12.164, 9.286], [-4.513, 14.771, 9.286], [3.011, 6.952, 9.286], [1.506, 9.558, 9.286], [0.001, 12.164, 9.286], [-6.018, 6.952, 9.286], [-7.523, 9.558, 9.286], [0.0, 0.0, 10.894], [-1.505, 2.606, 10.894], [-3.01, 5.213, 10.894], [-4.514, 7.819, 10.894], [-6.019, 10.426, 10.894], [1.505, 2.606, 10.894], [0.0, 5.213, 10.894], [-1.505, 7.819, 10.894], [-3.01, 10.426, 10.894], [-4.514, 13.032, 10.894], [3.01, 5.213, 10.894], [1.505, 7.819, 10.894], [0.0, 10.426, 10.894], [-1.505, 13.032, 10.894], [-3.01, 15.638, 10.894], [0.0, 1.738, 12.437], [-1.504, 4.344, 12.437], [-3.01, 6.951, 12.438], [-4.514, 9.558, 12.437], [-6.019, 12.164, 12.438], [1.505, 4.344, 12.438], [-0.0, 6.95, 12.437], [-1.505, 9.557, 12.438], [-3.01, 12.163, 12.437], [-4.514, 14.77, 12.437], [3.01, 6.95, 12.437], [1.504, 9.557, 12.437], [0.0, 12.163, 12.437], [-6.019, 6.95, 12.437], [-7.523, 9.557, 12.437], [-7.523, 11.295, 12.498], [0.001, 3.476, 12.498], [-1.504, 6.082, 12.498], [-3.009, 8.688, 12.498], [-4.514, 11.295, 12.498], [-6.019, 13.901, 12.498], [1.505, 6.081, 12.498], [-0.0, 8.688, 12.498], [-1.504, 11.294, 12.498], [-3.01, 13.901, 12.498], [-4.514, 16.507, 12.498], [3.01, 8.688, 12.497], [-3.009, 3.475, 12.497], [-4.514, 6.082, 12.497], [-6.019, 8.688, 12.497], [0.002, -0.001, 14.043], [-1.506, 2.609, 14.045], [-3.007, 5.212, 14.047], [-4.514, 7.822, 14.045], [-6.018, 10.426, 14.049], [1.506, 2.608, 14.047], [0.001, 5.214, 14.048], [-1.504, 7.82, 14.049], [-3.009, 10.426, 14.049], [-4.514, 13.033, 14.048], [3.011, 5.212, 14.048], [1.504, 7.819, 14.044], [0.001, 10.426, 14.049], [-1.505, 13.032, 14.043], [-3.01, 15.639, 14.048], [-7.519, 11.295, 15.677], [-0.002, 3.48, 15.678], [-1.502, 6.083, 15.684], [-3.008, 8.692, 15.679], [-4.514, 11.296, 15.683], [-6.018, 13.903, 15.682], [1.506, 6.079, 15.679], [-0.002, 8.69, 15.682], [-1.502, 11.291, 15.679], [-3.012, 13.903, 15.677], [-4.512, 16.504, 15.681], [3.01, 8.69, 15.664], [-3.01, 3.475, 15.684], [-4.511, 6.082, 15.666], [-6.022, 8.692, 15.682], [0.005, -0.001, 16.287], [-1.507, 2.61, 16.292], [-3.004, 5.21, 16.298], [-4.517, 7.824, 16.289], [-6.017, 10.427, 16.306], [1.503, 2.608, 16.292], [0.001, 5.215, 16.304], [-1.505, 7.823, 16.302], [-3.006, 10.426, 16.3], [-4.515, 13.036, 16.301], [3.015, 5.211, 16.301], [1.503, 7.819, 16.29], [0.003, 10.424, 16.305], [-1.504, 13.031, 16.287], [-3.011, 15.638, 16.3], [-7.539, 11.305, 17.777], [-0.004, 3.464, 17.778], [-1.512, 6.094, 17.786], [-3.03, 8.679, 17.78], [-4.502, 11.303, 17.784], [-6.038, 13.892, 17.785], [1.521, 6.09, 17.779], [0.011, 8.676, 17.785], [-1.5, 11.312, 17.778], [-2.99, 13.891, 17.776], [-4.514, 16.529, 17.786], [3.016, 8.684, 17.754], [-3.005, 3.474, 17.794], [-4.516, 6.088, 17.756], [-6.018, 8.676, 17.785], [2.766, 17.464, 20.948], [0.218, 13.658, 20.954], [4.777, 12.893, 20.971], [2.789, 8.888, 20.937], [-1.7, 18.384, 20.97], [0.194, 22.453, 20.941], [1.393, 19.887, 24.924], [-0.888, 15.982, 24.98], [3.601, 15.08, 24.981], [1.373, 11.157, 24.933], [5.914, 10.349, 24.906], [3.627, 6.454, 24.972], [2.519, 17.501, 28.81], [0.262, 13.591, 28.81], [4.777, 12.723, 28.81], [2.519, 8.813, 28.81], [-1.995, 18.37, 28.81], [0.262, 22.279, 28.81], [1.391, 19.89, 32.559], [-0.866, 15.981, 32.559], [3.648, 15.112, 32.559], [1.391, 11.202, 32.559], [5.905, 10.333, 32.559], [3.648, 6.424, 32.559]]}, "work_of_adhesion_is_capped": "The calculated work to part is larger than the metal's own work of cohesion, so the work of adhesion is the latter. The work to part is the interface's, and a margin of under about 0.1 J/m² doesn't settle which would break first.", "run_times": ["search of a film's placings with PET-MAD (204 atoms): 120 s on 16 vCPUs (AMD EPYC).", "r²SCAN+rVV10 relaxation of a slab, 5 runs (24 to 204 atoms): 23 to 768 s each on 16 vCPUs (Intel Xeon)."]}